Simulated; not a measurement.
{"material": "amorphous Sn₇₂Mg₂₈ oxide", "family": "amorphous oxide semiconductors", "design": {"base": "Sn", "second": "Mg", "second_percent": 28, "third": null, "third_percent": 0, "fourth": null, "fourth_percent": 0}, "nominal_atomic_percent": {"Mg": 10.29, "O": 63.24, "Sn": 26.47}, "method": "One cell of this glass, which learned potentials quenched from the melt and DFT then relaxed. One cell's values scatter about the glass's. Springs kept the hot anions from pairing. So fast a quench leaves more disorder than a real glass has, and the composition may really crystallise or unmix. VASP then calculated the cells in r²SCAN+rVV10 at one k-point, without spin. A cell counts as relaxed if no force is over 0.15 eV/Å. A learned potential proposes how the ions follow a strain or a field, and directions in which it slides are pinned. That can leave one cell's modulus a fifth too high. The moduli are Voigt's averages, an upper bound. Neighbours are counted within 1.32 times the cation's usual distance to its three nearest anions, and their means are over the cations. The mean bond length averages each kind of bond's median. The formation energy is from the elements' crystals and molecules, whose runs had their own cutoff and k-meshes, with no correction. The electrons' responses are plain r²SCAN's. ε∞ is from our DFT code, by perturbation theory on a 3×3×3 mesh, with the cells as VASP had relaxed them. The ions' part of κ is VASP's, with Born charges from a finite field at one k-point. The spectrum is VASP's, of independent electrons on a 3×3×3 mesh, with the empty bands raised by HSE06's shift. Tauc's line is fitted where α is 30,000 to 200,000 per cm, and no gap is given where it ends well below the cells' lowest transitions. The index is at 633 nm, from our DFT code's ε∞, with that spectrum's dispersion.", "check_against_measurements": {"summary": "Against measurements on dense films and bulk glasses of oxides and oxynitrides, this method's mean error, and its root-mean-square error in a change, were: density 1% low and 5% (45 cases); Young's modulus 18% low and 21% (29 cases); index 1% high and 3% (34 cases); dielectric constant κ 3% low and 37% (76 cases); Tauc gap 13% low and 23% (31 cases, and 1 with no value). Over amorphous materials of all sorts, they were 1% high and 2% for 50 bond lengths, and 1% high and 13% for 53 coordination numbers. No formation energy or thermal conductivity was compared. Those cases had ε∞ from VASP's finite field at one k-point, so the index and κ with our DFT code's ε∞ haven't been compared with measurements.", "properties": {"density": {"bar": "met", "least_change_taken_as_resolved": "12%"}, "Young's modulus": {"bar": "missed, with an error in a change of 21% (23% among films), against a bar of 11% and 64% for predicting no change", "least_change_taken_as_resolved": "26%"}, "refractive index": {"bar": "missed, with an error in a change of 4.1% among films, against a bar of 3.5% and 19% for predicting no change", "least_change_taken_as_resolved": "7%"}, "dielectric constant κ": {"bar": "missed, with an error in a change of 37% (45% among films), against a bar of 15% and 90% for predicting no change", "least_change_taken_as_resolved": "57%"}, "mean bond length": {"bar": "missed, with an error in a change of 2.7% among films, against a bar of 2% and 22% for predicting no change", "least_change_taken_as_resolved": "4%"}, "mean coordination number": {"bar": "missed, with an error in a change of 13% (15% among films), against a bar of 10% and 69% for predicting no change", "least_change_taken_as_resolved": "17%"}}}, "atoms_in_the_cell": {"Mg": 10, "O": 62, "Sn": 26}, "density_g_per_cm3": 5.805, "youngs_modulus_gpa": 119.005, "mean_coordination": 5.528, "mean_bond_length_angstrom": 2.064, "formation_energy_ev_per_atom": -1.995, "static_dielectric_constant": 13.092, "refractive_index": 2.009, "bulk_modulus_gpa": 109.763, "shear_modulus_gpa": 45.102, "electronic_dielectric_constant": 3.875, "hse06_gap_between_levels_at_gamma_ev": 2.774, "failures": [], "structure_from_the_learned_potential": {"cubic_cell_side_angstrom": 10.738, "positions_angstrom": {"Mg": [[4.943, 4.896, 6.38], [4.489, 4.532, 0.014], [8.43, 8.115, 1.927], [1.489, 2.901, 3.41], [6.345, 1.867, 8.947], [9.981, 5.551, 2.067], [10.104, 7.771, 4.744], [5.543, 7.558, 9.12], [4.394, 4.457, 3.386], [3.04, 7.909, 6.663]], "O": [[1.847, 9.649, 10.382], [8.156, 0.8, 9.117], [9.132, 6.717, 3.441], [10.431, 0.385, 6.986], [0.151, 3.804, 2.261], [8.364, 9.729, 3.285], [1.045, 6.78, 4.594], [6.094, 1.291, 1.247], [1.254, 3.09, 7.971], [9.083, 6.695, 0.654], [8.358, 3.971, 1.118], [5.459, 0.115, 9.701], [5.6, 5.3, 4.582], [4.971, 3.1, 9.56], [0.404, 5.738, 7.323], [7.946, 3.832, 3.809], [2.676, 2.537, 1.13], [7.57, 3.857, 9.225], [7.538, 0.326, 6.068], [4.877, 8.382, 0.176], [10.178, 9.413, 1.299], [2.122, 8.562, 2.263], [9.65, 1.611, 4.568], [0.007, 1.236, 10.461], [2.833, 1.129, 9.522], [2.563, 4.807, 3.832], [2.719, 9.044, 5.049], [2.668, 0.17, 7.034], [0.802, 6.974, 9.644], [4.732, 10.697, 4.692], [3.547, 3.337, 6.511], [0.88, 1.027, 2.361], [0.899, 6.434, 1.544], [6.814, 1.457, 3.821], [4.148, 7.421, 3.325], [1.656, 1.315, 5.14], [6.127, 6.1, 7.584], [3.746, 5.619, 1.544], [6.91, 6.757, 2.314], [8.252, 5.899, 5.885], [0.052, 9.57, 4.392], [5.672, 9.427, 2.646], [7.654, 9.42, 0.529], [8.691, 6.31, 8.503], [9.107, 3.065, 6.809], [9.737, 9.293, 9.076], [10.216, 4.297, 10.11], [4.153, 8.536, 8.113], [6.67, 8.2, 5.02], [3.79, 2.461, 3.845], [2.872, 4.603, 9.479], [4.828, 1.277, 7.496], [0.6, 3.747, 5.127], [6.556, 3.395, 6.484], [8.878, 1.357, 1.59], [3.29, 6.018, 6.53], [5.49, 3.64, 1.934], [9.22, 8.383, 6.551], [5.998, 6.008, 10.526], [1.165, 8.457, 7.109], [7.038, 8.897, 8.128], [3.644, 0.041, 1.717]], "Sn": [[0.188, 2.272, 6.367], [6.711, 10.123, 4.348], [0.999, 4.926, 9.07], [7.87, 2.324, 5.327], [7.305, 7.524, 6.756], [1.196, 10.091, 5.926], [7.399, 5.828, 4.023], [5.808, 10.083, 0.719], [9.17, 10.551, 10.608], [7.871, 4.613, 7.439], [0.938, 8.184, 0.591], [7.299, 2.671, 2.234], [2.283, 6.596, 2.956], [9.989, 0.168, 3.155], [4.331, 1.937, 2.0], [10.4, 7.589, 8.1], [3.669, 9.416, 3.359], [3.913, 10.425, 8.538], [1.871, 0.696, 0.553], [1.703, 5.243, 5.708], [5.164, 6.998, 1.554], [10.138, 2.858, 0.767], [8.009, 5.438, 10.382], [3.329, 2.823, 8.502], [8.592, 10.244, 7.607], [3.741, 1.448, 5.701]]}}, "structure_relaxed_by_dft": {"cubic_cell_side_angstrom": 10.732, "positions_angstrom": {"Mg": [[4.944, 4.898, 6.382], [4.489, 4.544, 0.011], [8.427, 8.111, 1.929], [1.472, 2.886, 3.425], [6.348, 1.872, 8.951], [9.98, 5.551, 2.075], [10.111, 7.764, 4.748], [5.534, 7.554, 9.117], [4.397, 4.45, 3.387], [3.042, 7.902, 6.657]], "O": [[1.842, 9.638, 10.376], [8.151, 0.803, 9.112], [9.135, 6.724, 3.44], [10.419, 0.383, 6.982], [0.146, 3.799, 2.272], [8.356, 9.718, 3.288], [1.056, 6.772, 4.59], [6.091, 1.295, 1.235], [1.252, 3.087, 7.974], [9.085, 6.693, 0.659], [8.347, 3.956, 1.103], [5.455, 0.117, 9.693], [5.602, 5.299, 4.58], [4.965, 3.093, 9.572], [0.401, 5.733, 7.318], [7.937, 3.827, 3.799], [2.652, 2.547, 1.115], [7.573, 3.848, 9.22], [7.534, 0.332, 6.059], [4.867, 8.378, 0.177], [10.171, 9.404, 1.303], [2.128, 8.558, 2.258], [9.647, 1.615, 4.561], [0.007, 1.231, 10.453], [2.835, 1.129, 9.525], [2.567, 4.791, 3.835], [2.723, 9.05, 5.05], [2.66, 0.178, 7.033], [0.812, 6.971, 9.64], [4.727, 10.691, 4.686], [3.539, 3.341, 6.505], [0.882, 1.017, 2.358], [0.902, 6.421, 1.541], [6.809, 1.452, 3.813], [4.148, 7.42, 3.33], [1.658, 1.321, 5.128], [6.121, 6.097, 7.585], [3.74, 5.616, 1.546], [6.913, 6.745, 2.31], [8.249, 5.892, 5.885], [0.055, 9.562, 4.391], [5.666, 9.419, 2.641], [7.647, 9.415, 0.53], [8.691, 6.31, 8.506], [9.104, 3.063, 6.806], [9.729, 9.287, 9.071], [10.226, 4.291, 10.116], [4.151, 8.531, 8.105], [6.657, 8.198, 5.022], [3.801, 2.455, 3.833], [2.876, 4.616, 9.468], [4.832, 1.273, 7.481], [0.591, 3.744, 5.131], [6.55, 3.392, 6.479], [8.87, 1.352, 1.588], [3.288, 6.01, 6.536], [5.486, 3.652, 1.922], [9.211, 8.38, 6.547], [5.995, 6.009, 10.516], [1.16, 8.446, 7.097], [7.026, 8.905, 8.115], [3.634, 0.048, 1.715]], "Sn": [[0.19, 2.269, 6.374], [6.703, 10.116, 4.343], [1.0, 4.93, 9.064], [7.866, 2.327, 5.317], [7.299, 7.518, 6.753], [1.194, 10.089, 5.927], [7.405, 5.824, 4.022], [5.8, 10.081, 0.718], [9.164, 10.544, 10.602], [7.874, 4.606, 7.437], [0.933, 8.175, 0.597], [7.288, 2.664, 2.224], [2.288, 6.582, 2.953], [9.98, 0.165, 3.158], [4.319, 1.951, 1.971], [10.394, 7.584, 8.097], [3.665, 9.411, 3.354], [3.907, 10.421, 8.531], [1.868, 0.69, 0.55], [1.708, 5.23, 5.705], [5.164, 6.997, 1.558], [10.134, 2.85, 0.774], [8.003, 5.441, 10.376], [3.326, 2.824, 8.501], [8.583, 10.24, 7.597], [3.738, 1.453, 5.691]]}}, "run_times": ["r²SCAN response to a field in our DFT code, 4 runs (98 atoms): 24 to 28 s each on one H100."]}